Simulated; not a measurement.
{"formula": "YbBi2O4I", "space_group": "P4/mmm", "property": "relaxed structure and formation energy", "method": {"name": "r²SCAN", "program": "dft", "known_error": "On oxides and halides in our tests, it missed measured formation enthalpies by 0.07 eV per atom and volumes by 1% on average."}, "notes": ["A learned potential took the relaxation's first steps, and DFT finished it. No distortion of lower symmetry was looked for, except any that an order of spins or orbitals brings, so the crystal may be unstable against one.", "The values with spin–orbit coupling rest on a further run, with no atom moved and the spins started along c. All the others leave it out. In our tests on four compounds of Pb, formation energies lay 0.12 eV per atom below measured enthalpies on average without the coupling, and 0.03 below with it.", "The hull is built from a list of measured and predicted phases of these elements, in the same method. Most of those were relaxed by a learned potential and then loosely by DFT, which in a few left the potential's cell as it was.", "Without spin–orbit coupling, which lowers free atoms of Tl, Pb, Bi and Po, the cohesive energy is too high.", "Our list of phases has no other structure of this formula, so none was compared.", "r²SCAN binds trivalent Yb too weakly, by about 0.6 eV for each Yb atom beyond its usual error, and divalent YbCl₂ by 0.4, in our tests against measurement. It also puts Yb's filled 4f levels too high, which narrows the gap of a compound of divalent Yb or closes it.", "Its gap is called direct or indirect in the zone of the magnetic cell, which is twice as large as the crystal's primitive cell and folds its bands.", "Beside the open 4f shell of trivalent Ce, Eu or Yb, the gap in r²SCAN usually opens at the 4f levels, and was 4 to 8 times too narrow in our tests on five oxides.", "With spin–orbit coupling a gap in r²SCAN is usually too narrow, so it needn't be nearer the real one than the gap without.", "r²SCAN can choose the wrong magnetic order, or give one to a crystal that really has none."], "values": {"formation_energy_eV_per_atom": -1.953, "energy_above_hull_meV_per_atom": 0, "cohesive_energy_eV_per_atom": 4.35, "band_gap_eV": 0.51, "gap_is_direct": true, "least_direct_gap_eV": 0.51, "density_g_per_cm3": 8.9, "volume_Å3_per_atom": 18.24, "magnetic_order": "antiferromagnetic", "kind_of_order_is_decided_in_this_method": true, "net_moment_μB_per_formula_unit": 0.0, "formation_energy_with_spin_orbit_eV_per_atom": -1.855, "band_gap_with_spin_orbit_eV": 0.37, "dimensions_of_bonding": 3, "is_polar": false, "nearest_neighbours_Å": {"Bi–O": 2.23, "Yb–O": 2.36, "Bi–I": 3.64}, "neighbours": {"Yb": "8 O at 2.36 Å [YbO₈ cube]", "Bi": "4 O at 2.23 Å and 4 I at 3.64 Å", "O": "2 Bi at 2.23 Å and 2 Yb at 2.36 Å", "I": "8 Bi at 3.64 Å"}, "shortest_distances_of_other_pairs_Å": {"Yb–Bi": 3.68, "Yb–Yb": 3.88, "Bi–Bi": 3.88}, "lowest_mixture_of_other_formulas": [{"formula": "Bi4O5I2", "space_group": "P2_1", "share_of_atoms": 0.688, "formation_energy_eV_per_atom": -1.2, "structure_is_from": "the Materials Project"}, {"formula": "Yb2O3", "space_group": "Ia-3", "share_of_atoms": 0.312, "formation_energy_eV_per_atom": -3.469, "structure_is_from": "the Materials Project"}], "energy_above_that_mixture_meV_per_atom": -45}, "measured": ["Measured at an unlisted temperature: a = 3.875 Å and c = 9.548 Å (Schmidt et al., Zeitschrift für anorganische und allgemeine Chemie 626, 125, 2000; COD 1526555). The relaxed volume is 1.8% larger. In the measured cell, the relaxed fractional coordinates put every atom within 0.04 Å of its measured place.", "The measured magnetic order is antiferromagnetic, at low temperature (quoted by Kelly et al., arXiv:2603.09525, 2026).", "The measured Néel temperature is 0.21 K, by heat capacity, on a powder (Park et al., arXiv:2401.05283, 2024).", "A real order can be non-collinear, or repeat over a longer distance than any of the few arrangements that are calculated.", "Measured: saturation moment per atom 0.225 μB (tetragonal P4/mmm, powder, in a saturating field, 0.4 K, isothermal magnetization up to 70 kOe).", "Measured: volume 17.92 Å³/atom (diffraction)."], "structure": {"cell": {"a": 3.885, "c": 9.668}, "sites": [["Yb", "1a", 0, 0, 0], ["Bi", "2h", 0.5, 0.5, 0.2532], ["O", "4i", 0, 0.5, 0.1393], ["I", "1b", 0, 0, 0.5]], "relaxed_in": "r²SCAN", "before_relaxation": {"source": "a measured one from the Crystallography Open Database", "space_group": "P4/mmm", "cell": {"a": 3.875, "c": 9.548}, "sites": [["Yb", "1a", 0, 0, 0], ["Bi", "2h", 0.5, 0.5, 0.2571], ["O", "4i", 0, 0.5, 0.138], ["I", "1b", 0, 0, 0.5]]}}, "notes_on_the_results": {"notes": ["Through its 8 O, Yb shares edges with 4 Yb and 8 Bi. Through its 4 O and 4 I, Bi shares faces with 5 Bi, edges with 4 Yb and 4 Bi, and corners with 8 Bi.", "The formation energy is relative to fcc Yb, rhombohedral Bi, O₂ molecules and solid I₂.", "The relaxed crystal is itself among the listed phases, one from the Materials Project, and the Materials Project or the COD lists a sample in its space group.", "Spin–orbit coupling changes the gap by at most a third, and on average narrows the direct gaps by under a third of the least one, so the bands are taken not to be inverted by it."]}, "run_times": {"relaxation_and_ground_state": ["r²SCAN single point, 9 runs: from 7 s (8 atoms, 128 k-points, light settings) to 44 s (8 atoms, 256 k-points, spin-polarised) on 4 vCPUs (AMD EPYC), summing to 4.0 min.", "r²SCAN relaxation, 3 runs (spin-polarised): from 21 s (8 atoms, 256 k-points, 2 steps) to 61 s (8 atoms, 256 k-points, 10 steps) on 16 vCPUs, summing to 1.9 min.", "r²SCAN single point with band energies, 2 runs (16 atoms, 128 k-points, spin-polarised): 21 s (bands at 25 k-points) and 37 s (bands at 91 k-points) on 16 vCPUs (AMD EPYC).", "r²SCAN single point with band energies (16 atoms, 40 k-points, bands at 10 k-points, spin-polarised): 40 s on 4 vCPUs (AMD EPYC).", "r²SCAN+SOC single point with band energies, 2 runs (16 atoms, 40 k-points): 8.1 min (bands at 10 k-points) and 14 min (with a search for the band edges over many further k-points) on 16 vCPUs (AMD EPYC).", "Together these used 7.1 vCPU-hours."]}}